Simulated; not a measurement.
{"material": "amorphous SiO₂/largely crystalline HfO₂ with an oxide layer of 75% Ge and 25% Al", "family": "dipole layers between amorphous silica and largely crystalline hafnia", "design": {"dopant": "Ge", "codopant": "Al", "share": 25}, "added_cations_1e14_per_cm2": {"Al": 1.81, "Ge": 5.44}, "method": "Learned potentials made this structure. NEP89 quenched the two films, and PET-MAD relaxed them, and then, with every mass set to 25 u, melted the middle of the stack at 5000 K, held it at 3200 K for 4.5 ps, cooled it to 1400 K in 9 ps and then to 100 K, and relaxed it. r²SCAN at 500 eV (PAW, Γ point, dipole correction) then relaxed it for up to 12 steps, towards 0.12 eV/Å. Atoms tagged 0 stayed where the potentials put them, and those tagged 2 moved as one body. The undoped stacks' and crystalline oxides' values were calculated beforehand in the DFT code, with the same PAW files. A threshold shift is the vacuum step of a blank, which is the same stack with a layer of HfO₂, less this stack's.", "check_against_measurements": "This method missed its check: for six elements, differences between mean shifts were 0.32 V off, where 0.25 was allowed and predicting no change gives 0.44. That supports a large change's direction, and not its size. The other quantities are unchecked. Measured with Al alone, in other stacks: +40 mV for each 10¹⁴/cm² (Suarez-Segovia et al., IEEE Electron Device Letters), and +0.12 V for 0.56 nm of its oxide (Zheng et al., IEEE Transactions on Electron Devices, 2022). No measured shift was compared for Ge.", "limits": "There is no silicon channel, gate metal or fixed charge, and the layer was put at the interface by hand. The potentials have no explicit long-range electrostatics. PET-MAD's energies favour large dipoles more than r²SCAN's do, so it probably exaggerates differences between layers. The slab's free faces can set its gap. The melt's height is fixed by an assumed volume for each oxide, which the added thickness mostly repeats.", "note": "This is one small glass. Its step scatters from glass to glass by 0.6 to 1.2 V, depending on the layer, so only the mean of many is a prediction. A state's shares are as the DFT code divides it among the atoms, and another division would give other shares.", "zero_of_the_shifts": "The blank only adds HfO₂ to HfO₂, which should shift nothing, yet its vacuum step lies 0.26 ± 0.05 V from that of the stack with no layer, for an unknown cause. So the zero of these shifts is unsure by about that much, and those from the blank were mostly more negative than the measured ones.", "threshold_shift_of_all_cells_V": {"mean": 0.017, "standard_error": 0.077, "cells": 126, "mean_from_the_stack_with_no_layer": 0.277}, "r2SCAN": {"vacuum_step_hafnia_less_silica_eV": -0.849, "slab_gap_eV": 3.944, "highest_filled_state_shares": {"O": 0.95, "Si": 0.0, "Hf": 0.03, "Ge": 0.01, "Al": 0.01}, "lowest_empty_state_shares": {"O": 0.43, "Si": 0.01, "Hf": 0.54, "Ge": 0.03, "Al": 0.0}, "threshold_shift_V": -0.565, "largest_force_left_eV_per_angstrom": 0.104, "dopants": {"Al": {"effective_coordination_number": 3.94, "oxygen_bond_angstrom": 1.762, "share_of_its_oxygens_on_Si": 0.25, "share_of_its_oxygens_on_Hf": 0.12}, "Ge": {"effective_coordination_number": 4.02, "oxygen_bond_angstrom": 1.767, "share_of_its_oxygens_on_Si": 0.14, "share_of_its_oxygens_on_Hf": 0.55}}, "Si_O_Si_bridges": 44, "oxygens_on_one_Si": 7, "O_O_bonds": 0}, "structure_from_the_learned_potentials": {"cell_angstrom": [10.5, 10.5, 29.0], "elements": "O O O O O Si Si O Si Si Si O Si Si O O O Si O Si Si O O Si Si Si O O O O O Si O O O O O O O O Si O O O Si O O O O O O O O Si O O O Si Si O Si Si Si O Si O Si O O O O O Hf O O O Hf O Hf O O O O O O O Hf O O O Hf Hf O O O O Hf O O O O O O Hf Hf O Hf O Hf O O Hf O O Hf Hf O O Hf O Hf O Hf O Hf O Hf O O Hf O Hf O O Hf O O O O O O O Hf Hf Ge O Ge O O O O O Ge O O Al O Al O Ge O Ge Ge O O O O", "tags": "10101100000011110010110100110001001100111010000101011100101101001011011021122222121211221221222121211111111222211122211221121112221212122121121111111111111111111111111", "positions_angstrom": [[10.157, 7.471, 10.689], [6.463, 9.793, 5.299], [8.536, 6.516, 12.33], [7.145, 3.904, 5.679], [7.74, 7.18, 14.788], [9.342, 0.812, 9.076], [5.062, 9.721, 6.137], [4.737, 3.018, 6.222], [2.286, 0.317, 6.216], [1.471, 7.931, 7.485], [6.609, 5.971, 8.572], [3.157, 4.156, 7.953], [3.22, 4.886, 11.44], [9.745, 6.078, 11.367], [1.37, 8.242, 9.05], [6.562, 4.863, 16.11], [5.326, 6.929, 8.197], [5.747, 4.28, 6.414], [4.687, 5.38, 11.159], [3.699, 2.698, 7.412], [0.455, 8.802, 10.256], [2.94, 0.833, 10.372], [3.79, 0.089, 5.58], [7.867, 6.0, 13.734], [8.681, 3.822, 6.247], [6.807, 9.943, 8.566], [9.952, 10.011, 9.819], [6.522, 5.368, 13.002], [4.597, 8.189, 6.027], [6.177, 4.528, 7.965], [0.676, 4.201, 8.591], [4.02, 1.994, 10.176], [8.748, 3.639, 7.867], [8.982, 10.395, 5.359], [0.357, 5.454, 12.372], [6.876, 5.927, 10.162], [1.889, 9.407, 6.928], [8.011, 6.479, 7.851], [9.751, 2.237, 9.78], [7.7, 0.715, 9.068], [2.152, 4.403, 9.185], [4.516, 2.015, 8.631], [5.266, 2.052, 11.168], [9.978, 0.842, 7.576], [9.97, 1.032, 5.96], [5.452, 10.163, 7.676], [8.366, 7.775, 5.536], [3.028, 3.414, 10.437], [2.732, 6.909, 7.233], [1.415, 9.392, 11.409], [0.962, 0.732, 5.352], [2.727, 0.614, 12.961], [5.528, 1.598, 13.728], [2.76, 10.267, 11.621], [9.45, 2.54, 5.6], [2.49, 1.681, 7.09], [6.344, 10.282, 12.063], [7.912, 9.303, 5.878], [5.627, 9.077, 11.302], [6.294, 9.072, 9.811], [9.066, 6.73, 6.591], [6.087, 6.076, 11.591], [4.341, 6.862, 6.888], [4.889, 5.607, 5.983], [6.274, 1.383, 12.309], [9.337, 5.275, 5.909], [9.697, 3.749, 9.183], [4.024, 9.265, 11.399], [0.046, 7.358, 6.921], [2.244, 5.592, 10.291], [9.378, 4.892, 10.278], [7.828, 9.237, 7.511], [9.505, 9.321, 22.162], [1.11, 7.544, 18.055], [3.803, 2.329, 20.099], [0.118, 0.571, 21.882], [6.837, 7.57, 23.252], [5.685, 2.321, 23.692], [4.246, 2.319, 22.172], [2.877, 9.312, 23.634], [10.335, 2.82, 13.317], [0.433, 5.821, 23.698], [3.921, 9.228, 20.044], [5.686, 5.824, 23.692], [6.796, 2.131, 19.627], [9.312, 2.54, 20.037], [6.838, 4.072, 23.258], [2.876, 5.816, 23.646], [1.427, 9.351, 19.828], [0.119, 4.069, 21.885], [9.503, 2.321, 22.164], [2.591, 7.62, 19.485], [2.84, 0.569, 21.687], [5.366, 4.069, 21.876], [2.877, 2.311, 23.651], [1.138, 4.854, 15.038], [9.504, 5.821, 22.16], [7.071, 9.972, 17.748], [0.434, 2.318, 23.701], [8.014, 2.194, 15.13], [8.619, 3.644, 17.67], [9.653, 9.473, 16.292], [3.805, 5.625, 15.787], [5.409, 8.991, 18.545], [2.324, 3.865, 19.53], [1.608, 5.762, 19.71], [10.378, 5.96, 18.357], [5.367, 7.567, 21.866], [4.248, 5.817, 22.171], [2.843, 7.557, 21.686], [8.124, 2.325, 23.63], [10.445, 9.279, 18.286], [9.613, 0.845, 18.104], [4.324, 6.69, 19.076], [1.586, 7.566, 23.271], [1.584, 4.066, 23.278], [8.093, 4.071, 21.673], [1.552, 9.064, 15.168], [5.108, 5.715, 17.34], [8.093, 0.575, 21.672], [6.834, 0.572, 23.255], [3.692, 4.012, 18.124], [2.744, 0.383, 19.507], [8.125, 9.322, 23.622], [5.14, 2.539, 18.57], [3.767, 0.268, 15.547], [7.805, 0.248, 19.548], [2.841, 4.059, 21.694], [0.435, 9.319, 23.699], [4.25, 9.317, 22.164], [0.604, 3.935, 18.177], [1.586, 0.567, 23.273], [6.718, 9.69, 15.188], [0.121, 7.572, 21.877], [7.841, 3.991, 19.605], [5.686, 9.321, 23.685], [8.125, 5.825, 23.624], [1.396, 2.003, 19.437], [8.095, 7.569, 21.67], [9.316, 9.455, 19.932], [6.129, 2.308, 16.81], [5.364, 0.571, 21.87], [5.785, 0.802, 15.456], [7.789, 8.414, 16.318], [10.477, 4.451, 13.781], [3.301, 2.912, 14.936], [7.502, 3.425, 16.259], [9.139, 7.437, 17.736], [4.496, 0.56, 18.299], [5.909, 7.634, 11.938], [2.913, 4.78, 12.972], [9.222, 5.536, 19.891], [0.158, 10.258, 15.042], [6.119, 4.492, 18.761], [8.864, 4.88, 14.409], [8.951, 1.783, 13.607], [1.713, 10.449, 17.651], [2.641, 1.362, 14.522], [6.485, 9.442, 20.123], [2.874, 4.564, 14.787], [7.748, 1.97, 12.341], [2.674, 9.621, 16.409], [10.322, 2.35, 18.583], [6.193, 7.474, 17.322], [9.556, 0.127, 13.771], [1.1, 1.198, 15.33], [3.581, 8.54, 17.427]]}, "structure_after_r2SCAN": {"cell_angstrom": [10.5, 10.5, 29.0], "elements": "O O O O O Si Si O Si Si Si O Si Si O O O Si O Si Si O O Si Si Si O O O O O Si O O O O O O O O Si O O O Si O O O O O O O O Si O O O Si Si O Si Si Si O Si O Si O O O O O Hf O O O Hf O Hf O O O O O O O Hf O O O Hf Hf O O O O Hf O O O O O O Hf Hf O Hf O Hf O O Hf O O Hf Hf O O Hf O Hf O Hf O Hf O Hf O O Hf O Hf O O Hf O O O O O O O Hf Hf Ge O Ge O O O O O Ge O O Al O Al O Ge O Ge Ge O O O O", "tags": "10101100000011110010110100110001001100111010000101011100101101001011011021122222121211221221222121211111111222211122211221121112221212122121121111111111111111111111111", "positions_angstrom": [[10.087, 7.418, 10.646], [6.463, 9.793, 5.299], [8.494, 6.433, 12.294], [7.145, 3.904, 5.679], [7.608, 6.866, 14.723], [9.332, 0.795, 9.069], [5.062, 9.721, 6.137], [4.737, 3.018, 6.222], [2.286, 0.317, 6.216], [1.471, 7.931, 7.485], [6.609, 5.971, 8.572], [3.157, 4.156, 7.953], [3.176, 4.758, 11.41], [9.705, 6.02, 11.327], [1.345, 8.207, 9.048], [6.388, 4.554, 15.944], [5.326, 6.929, 8.197], [5.747, 4.28, 6.414], [4.635, 5.249, 11.092], [3.699, 2.698, 7.412], [0.39, 8.744, 10.229], [2.849, 0.727, 10.208], [3.79, 0.089, 5.58], [7.803, 5.77, 13.612], [8.681, 3.822, 6.247], [6.807, 9.943, 8.566], [9.909, 9.965, 9.783], [6.464, 5.191, 12.872], [4.597, 8.189, 6.027], [6.177, 4.528, 7.965], [0.676, 4.201, 8.591], [3.938, 1.9, 10.148], [8.748, 3.639, 7.867], [8.982, 10.395, 5.359], [0.318, 5.35, 12.3], [6.854, 5.894, 10.147], [1.889, 9.407, 6.928], [8.011, 6.479, 7.851], [9.767, 2.209, 9.771], [7.69, 0.724, 9.055], [2.143, 4.37, 9.174], [4.516, 2.015, 8.631], [5.075, 1.922, 11.258], [9.978, 0.842, 7.576], [9.97, 1.032, 5.96], [5.452, 10.163, 7.676], [8.366, 7.775, 5.536], [2.944, 3.319, 10.392], [2.732, 6.909, 7.233], [1.352, 9.303, 11.386], [0.962, 0.732, 5.352], [2.696, 0.566, 12.788], [5.468, 1.367, 13.861], [2.705, 10.178, 11.482], [9.45, 2.54, 5.6], [2.49, 1.681, 7.09], [6.234, 10.177, 12.067], [7.912, 9.303, 5.878], [5.572, 8.988, 11.25], [6.317, 9.034, 9.795], [9.066, 6.73, 6.591], [6.006, 5.982, 11.531], [4.341, 6.862, 6.888], [4.889, 5.607, 5.983], [6.123, 1.26, 12.386], [9.337, 5.275, 5.909], [9.7, 3.717, 9.17], [3.965, 9.181, 11.241], [0.046, 7.358, 6.921], [2.227, 5.535, 10.294], [9.321, 4.854, 10.237], [7.828, 9.237, 7.511], [9.112, 8.986, 21.904], [0.811, 7.23, 17.789], [3.425, 1.986, 19.82], [-0.276, 0.236, 21.624], [6.443, 7.236, 22.994], [5.292, 1.986, 23.434], [3.852, 1.984, 21.914], [2.484, 8.978, 23.376], [10.271, 2.626, 13.051], [0.039, 5.486, 23.44], [3.572, 8.938, 19.774], [5.292, 5.489, 23.434], [6.407, 1.83, 19.428], [8.949, 2.182, 19.793], [6.444, 3.737, 23.0], [2.482, 5.481, 23.388], [1.085, 9.025, 19.582], [-0.275, 3.734, 21.627], [9.109, 1.986, 21.906], [2.262, 7.304, 19.228], [2.446, 0.234, 21.429], [4.972, 3.734, 21.618], [2.483, 1.977, 23.393], [0.991, 4.589, 14.925], [9.11, 5.486, 21.902], [6.614, 9.8, 17.408], [0.04, 1.984, 23.444], [8.139, 2.014, 15.026], [8.341, 3.249, 17.524], [9.369, 9.204, 16.027], [3.637, 5.399, 15.618], [5.066, 8.669, 18.318], [1.962, 3.529, 19.256], [1.274, 5.447, 19.457], [10.069, 5.664, 18.141], [4.973, 7.232, 21.608], [3.855, 5.482, 21.913], [2.449, 7.222, 21.428], [7.731, 1.99, 23.372], [10.119, 8.964, 18.06], [9.242, 0.516, 17.858], [4.043, 6.43, 18.846], [1.192, 7.232, 23.013], [1.19, 3.731, 23.02], [7.7, 3.736, 21.415], [1.232, 8.737, 14.871], [4.912, 5.454, 17.154], [7.699, 0.24, 21.414], [6.44, 0.237, 22.997], [3.37, 3.722, 17.905], [2.38, 0.086, 19.226], [7.731, 8.987, 23.364], [4.798, 2.24, 18.309], [3.454, -0.117, 15.321], [7.474, -0.013, 19.292], [2.447, 3.724, 21.436], [0.041, 8.984, 23.441], [3.856, 8.982, 21.906], [0.273, 3.654, 17.92], [1.192, 0.232, 23.015], [6.435, 9.309, 14.883], [-0.272, 7.237, 21.619], [7.496, 3.667, 19.39], [5.292, 8.986, 23.427], [7.732, 5.49, 23.366], [1.009, 1.679, 19.105], [7.702, 7.234, 21.412], [8.955, 9.171, 19.685], [5.936, 1.983, 16.614], [4.97, 0.236, 21.612], [5.463, 0.302, 15.5], [7.516, 8.18, 16.121], [10.39, 4.232, 13.606], [3.093, 2.626, 14.925], [7.276, 3.078, 16.045], [8.851, 7.222, 17.581], [4.145, 0.275, 17.981], [5.8, 7.53, 11.89], [2.86, 4.532, 12.918], [8.88, 5.213, 19.648], [-0.112, 9.978, 14.782], [5.794, 4.178, 18.542], [8.789, 4.641, 14.234], [8.862, 1.625, 13.432], [1.4, 10.083, 17.386], [2.424, 1.12, 14.395], [6.187, 9.135, 19.825], [2.716, 4.278, 14.703], [7.568, 1.91, 12.288], [2.34, 9.24, 16.143], [9.902, 2.077, 18.272], [5.954, 7.199, 17.132], [9.362, -0.079, 13.478], [0.854, 0.895, 15.11], [3.284, 8.182, 17.142]]}, "run_times": ["melt and quench of 2 cells with the learned potential PET-MAD, 64 runs (167 atoms): 1,915 to 5,042 s each on 4 vCPUs (AMD EPYC, Intel Xeon).", "r²SCAN relaxation, 128 runs (167 atoms): 102 to 1,306 s each on 16 vCPUs (AMD EPYC, Intel Xeon).", "HSE06 single point, 4 runs (167 atoms): 376 to 426 s each on 16 vCPUs (AMD EPYC)."]}